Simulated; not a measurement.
{"formula": "LaYIr2Ga2", "space_group": "P-3m1", "property": "plasma frequency and Fermi velocity", "method": {"name": "r²SCAN", "program": "The DFT code and BoltzTraP2 26.3.1", "known_error": "In our tests on 28 metals, its plasma frequencies missed the measured ones by 13% in the median and were mostly too high, most of all in the magnets Fe and FeSn, at 1.7 and 2.6 times the measured."}, "notes": ["BoltzTraP2 interpolated the bands from 493 irreducible k-points. The sums over the Fermi surface are at 300 K, without spin–orbit coupling. The plasma frequency is Drude's, unscreened. All electrons are taken to have one mean free path λ, which isn't calculated. Correlations that make electrons heavier are left out."], "structure": {"cell": {"a": 4.345, "c": 7.684}, "sites": [["La", "1a", 0, 0, 0], ["Y", "1b", 0, 0, 0.5], ["Ir", "2d", "1/3", "2/3", 0.2714], ["Ga", "2d", "1/3", "2/3", 0.7247]], "relaxed_in": "r²SCAN", "starting_structure": "a calculated one from the Alexandria database"}, "values": {"plasma_frequency_eV": 4.49, "rms_fermi_velocity_1e5_m_per_s": 5.49, "resistivity_times_mean_free_path_1e-16_ohm_m2": 14.2, "lowest_plasma_frequency_eV": 3.52, "highest_plasma_frequency_eV": 4.9, "resistivity_times_mean_free_path_along_best_axis_1e-16_ohm_m2": 12.3, "resistivity_times_mean_free_path_along_worst_axis_1e-16_ohm_m2": 20.9}, "ground_state": {"method": "r²SCAN", "program": "dft", "energy_above_hull_meV_per_atom": 38, "magnetic_order": "none"}, "notes_on_the_results": {"notes": ["The plasma frequency is 4.90 eV in the ab plane and 3.52 along c, with a root mean square of 4.49. On their own k-mesh, these sums have 0.54 states per eV and atom at the Fermi level.", "The resistivity times λ is 12.3 × 10⁻¹⁶ Ω m² in the ab plane and 20.9 along c, with a harmonic mean of 14.2."]}, "run_times": {"this_property": ["r²SCAN single point with band energies, 2 runs (6 atoms, 405 k-points): 14 s (bands at 202 k-points) and 16 s (bands at 76 k-points) on 4 vCPUs (Intel Xeon).", "r²SCAN single point with band energies, 3 runs (6 atoms, 405 k-points): from 9 s (bands at 320 k-points) to 12 s (bands at 493 k-points) on 16 vCPUs (Intel Xeon), summing to 32 s.", "BoltzTraP2, band interpolation and Boltzmann transport, 3 runs (6 atoms, 6 bands): from 5 s (202 irreducible k-points) to 7 s (76 irreducible k-points) on 4 vCPUs (AMD EPYC), summing to 18 s.", "Together these used 12 vCPU-minutes."]}}